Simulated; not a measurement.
{"formula": "Ag2ZnF8", "space_group": "P2_1/c", "property": "electric field gradients and quadrupole couplings", "method": {"name": "r²SCAN", "program": "dft", "known_error": "In our tests on 74 crystals, 83 quadrupole couplings of various elements lay typically 10% from the measured ones, and within 25% four times in five, though small ones can be far off."}, "notes": ["The gradients are for atoms at rest. Vzz is the tensor's principal value of largest size. A coupling is the size of eQVzz/h, for the isotope's tabulated quadrupole moment Q (Stone, IAEA, INDC(NDS)-0833, 2021). A site's number counts its element's sites in the structure's order.", "The remaining notes are on the crystal's structure and ground state.", "In our tests on oxides and fluorides of Cu or Ag that is beyond divalent, the gap in r²SCAN was typically 45 to 65% narrower than HSE06's, which may itself be too wide."], "structure": {"cell": {"a": 5.497, "b": 5.165, "c": 10.981, "beta": 108.86}, "sites": [["Ag", "4e", 0.359, 0.2246, 0.3254], ["Zn", "2a", 0, 0, 0], ["F", "4e", 0.0577, 0.1423, 0.1795], ["F", "4e", 0.1582, 0.1997, 0.4419], ["F", "4e", 0.3353, 0.6925, 0.5319], ["F", "4e", 0.4421, 0.7347, 0.2881]], "relaxed_in": "r²SCAN", "starting_structure": "a guess, made by putting other elements into another crystal's structure, and relaxing or resizing it with learned potentials"}, "values": {"sites": {"Ag": {"Vzz_1e21_V_per_m2": -23.5, "asymmetry": 0.08}, "Zn": {"Vzz_1e21_V_per_m2": -2.68, "asymmetry": 0.19, "Vzz_axis": "at 14° to its shortest bond (to F)", "isotope": "67Zn", "quadrupole_coupling_size_MHz": 7.92, "highest_NQR_line_MHz": 2.36}, "F1": {"Vzz_1e21_V_per_m2": 20.9, "asymmetry": 0.21}, "F2": {"Vzz_1e21_V_per_m2": 19.4, "asymmetry": 0.38}, "F3": {"Vzz_1e21_V_per_m2": 21.9, "asymmetry": 0.2}, "F4": {"Vzz_1e21_V_per_m2": 23.9, "asymmetry": 0.17}}}, "ground_state": {"method": "r²SCAN", "program": "dft", "energy_above_hull_meV_per_atom": 0, "magnetic_order": "none"}, "run_times": {"this_property": ["r²SCAN single point with electric field gradients (22 atoms, 140 k-points): 9 s on 16 vCPUs (AMD EPYC)."]}}